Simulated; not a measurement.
{"material": "amorphous As₃₁Si₁₁Se₃₁S₂₇", "nominal_atomic_percent": {"As": 31.0, "S": 27.0, "Se": 31.0, "Si": 11.0}, "how_its_cells_were_made": "A learned potential (a NEP) cooled 6 melts of about 100 atoms (starting temperature 1200 K) at 0.7 K/ps, under 0.3 GPa, and another, PET-MAD, annealed them. VASP, in r²SCAN+rVV10 without spin, then relaxed each glass's atoms and volume at 0 K. The melts were cooled under a load, which was chosen to bring six trial glasses near their measured densities. So fast a quench leaves more disorder than a real glass has, and the composition may really crystallise or unmix.", "cell": "Number 5 of 6. One cell's values scatter about the glass's.", "atoms_in_the_cell": {"As": 30, "S": 26, "Se": 30, "Si": 11}, "structure": {"method": "A learned potential's quench, last relaxed in r²SCAN+rVV10 by our DFT code.", "cubic_cell_side_angstrom": 13.886, "positions_angstrom": {"As": [[12.03, 10.02, 5.77], [11.18, 3.56, 5.04], [10.81, 10.78, 1.78], [11.78, 1.74, 10.37], [0.49, 6.96, 5.27], [4.18, 0.52, 1.48], [5.05, 10.26, 9.79], [5.97, 4.3, 4.76], [8.82, 11.1, 4.21], [8.89, 9.18, 11.44], [4.62, 11.18, 3.39], [1.12, 3.14, 11.24], [7.01, 7.11, 9.06], [7.64, 5.12, 7.71], [0.41, 1.37, 7.65], [2.08, 11.67, 10.41], [11.91, 2.07, 7.85], [0.63, 0.45, 1.45], [5.2, 10.83, 6.56], [8.92, 6.83, 10.64], [7.95, 6.49, 2.52], [2.74, 4.48, 6.31], [8.57, 0.65, 5.01], [0.18, 7.98, 1.01], [2.36, 8.04, 2.34], [12.73, 4.35, 8.43], [9.98, 8.95, 4.9], [4.74, 6.74, 11.21], [3.09, 11.47, 5.37], [10.18, 7.69, 8.65]], "S": [[1.22, 3.12, 13.57], [4.41, 9.16, 7.88], [2.79, 5.84, 10.41], [4.54, 6.55, 13.46], [12.05, 3.98, 10.59], [8.44, 2.49, 12.78], [0.92, 6.56, 13.27], [7.72, 12.22, 9.14], [12.46, 11.55, 11.07], [3.31, 13.72, 5.77], [9.84, 13.47, 6.6], [11.51, 2.43, 3.06], [0.98, 3.44, 8.41], [1.04, 12.88, 3.22], [5.09, 2.31, 0.37], [9.55, 13.08, 11.93], [6.09, 7.83, 2.14], [0.27, 4.8, 2.42], [10.71, 12.2, 3.56], [13.07, 8.45, 10.39], [10.98, 5.51, 3.82], [6.73, 0.5, 6.38], [5.71, 9.63, 4.68], [8.4, 1.49, 9.39], [4.54, 4.17, 7.73], [5.87, 4.74, 10.78]], "Se": [[11.62, 1.34, 13.88], [2.42, 13.64, 13.87], [8.2, 8.81, 7.83], [3.87, 5.39, 4.33], [8.45, 10.34, 1.95], [1.91, 6.58, 7.17], [0.35, 1.93, 5.27], [4.06, 12.44, 9.27], [8.89, 2.98, 5.58], [7.99, 0.1, 1.21], [2.99, 2.05, 2.93], [3.32, 2.23, 10.74], [11.22, 10.8, 7.98], [0.31, 10.02, 13.61], [8.3, 6.2, 0.11], [3.37, 10.1, 1.63], [6.83, 9.35, 12.7], [7.02, 6.26, 5.7], [1.01, 10.96, 8.36], [5.99, 0.02, 11.82], [1.38, 8.98, 4.31], [12.73, 13.12, 0.32], [10.66, 8.82, 13.13], [11.42, 8.71, 3.0], [3.21, 9.69, 11.25], [11.68, 4.77, 0.15], [6.86, 4.37, 2.53], [0.14, 0.96, 10.96], [10.01, 5.54, 7.55], [12.86, 7.99, 6.81]], "Si": [[6.41, 7.46, 0.09], [9.47, 0.72, 13.46], [4.02, 4.19, 9.81], [1.93, 0.57, 4.35], [12.52, 9.66, 12.07], [12.96, 10.35, 9.36], [8.17, 13.88, 7.87], [7.94, 13.7, 10.68], [0.11, 4.81, 0.28], [12.03, 4.38, 2.36], [6.8, 1.3, 13.54]]}}, "density": {"method": "The volume that VASP's r²SCAN+rVV10 gave after the learned potential's quench.", "known_error": "It was about 4% under the measured density in 32 chalcogenide glasses and films.", "g_per_cm3": 3.57}, "thermal_conductivity": {"method": "Calculated by the harmonic theory of Allen and Feldman, in r²SCAN+rVV10 without spin, by our plane-wave PAW DFT code. That relaxed the cell's atoms again at its volume, to 0.003 eV/Å, and found its force constants by perturbation theory, at 300 eV and Γ. They were interpolated to 4×4×4 wavevectors, with the long-ranged forces of the Born charges. A mode's diffusivity sums its couplings to the others by the heat flux, and we gave that sum's delta function a Gaussian's standard deviation of 0.57 meV, which is four spacings of the lower half of the modes. The modes have Bose–Einstein statistics, and the structure is frozen at every temperature. Anharmonicity, the long free paths of sound waves, any electrons' heat and a film's interfaces are left out.", "known_error": "It usually reads low, and it failed its check on changes. For about 35 chalcogenide glasses and films at room temperature, it gave a median of about 0.75 of the measured value, and 0.6 to 1.15 for eight in ten. Most bulk selenides read about 0.7, as did Ge₂Sb₂Te₅, the best-measured film, while one laboratory's films and two Te-rich glasses mostly read high. It followed the changes among bulk Ge–Ga–Se glasses, but among like tellurides it did worse than assuming none. Other temperatures are unchecked, and many such glasses soften or crystallise below 600 K.", "at_300_k_w_per_m_k": 0.148, "along_x_y_and_z_at_300_k_w_per_m_k": [0.151, 0.0934, 0.199], "by_temperature_w_per_m_k": {"100 K": 0.13, "150 K": 0.14, "200 K": 0.144, "250 K": 0.146, "300 K": 0.148, "400 K": 0.149, "500 K": 0.15, "600 K": 0.151}}, "dielectric_response": {"method": "Perturbation theory in r²SCAN+rVV10 by our DFT code, on one shifted k-point, with the ions' part from the harmonic modes at Γ. One soft mode can dominate that part in a cell.", "known_error": "These weren't checked against measurements, and defect levels in a quenched cell's gap can inflate them. In 99 chalcogenide cells the electronic constant was a median 6% above that of a method in VASP, and the static one 9%.", "electronic_dielectric_constant": 6.31, "static_dielectric_constant": 8.47, "mean_born_charges_e": {"As": 1.39, "S": -1.42, "Se": -1.09, "Si": 2.55}}, "run_times": ["r²SCAN+rVV10 relaxation, perturbation theory with a field and Allen–Feldman sums in our DFT code (97 atoms): 686 s on 16 vCPUs (AMD EPYC)."]}